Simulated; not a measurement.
{"formula": "BaAuIn6", "space_group": "P4/mmm", "property": "Bader charges", "method": {"name": "r²SCAN, with Bader's analysis of the density", "program": "our DFT code", "known_error": "In our tests on over 100 crystals, our DFT code's and VASP's mean charges of an element differed by 0.01 e in the median, and by about 0.3 e at most, in perchlorates, where our DFT code's match a calculation with all the electrons."}, "notes": ["Sites are numbered by element in the order of the structure's list, and are given only where an element's atoms differ by 0.05 e or more.", "A Bader charge is not an oxidation state: in a salt it's usually smaller, and in an alloy it also counts how the atoms share the space.", "Our own script averages the atoms' charges, and gives any maximum of the density on a bond between two like atoms of a non-metal or metalloid to those atoms.", "Electrons between the atoms, as in an electride, count as an atom's unless the density has a maximum there.", "The values leave out spin–orbit coupling."], "structure": {"cell": {"a": 4.954, "c": 8.973}, "sites": [["Ba", "1a", 0, 0, 0], ["Au", "1b", 0, 0, 0.5], ["In", "2h", 0.5, 0.5, 0.1554], ["In", "4i", 0, 0.5, 0.3326]], "relaxed_in": "r²SCAN", "starting_structure": "a calculated one from the Alexandria database"}, "values": {"mean_charges_e": {"Ba": 1.25, "Au": -1.05, "In": -0.03}, "charges_of_unlike_sites_e": {"In1": -0.42, "In2": 0.16}, "mean_basin_volumes_Å3": {"Ba": 29.8, "Au": 26.9, "In": 27.2}}, "ground_state": {"method": "r²SCAN", "program": "our DFT code", "energy_above_hull_meV_per_atom": 8, "magnetic_order": "none"}, "run_times": {"this_property": ["Our DFT code, r²SCAN single point with Bader charges (8 atoms, 392 k-points): 21 s on 4 vCPUs (AMD EPYC)."]}}